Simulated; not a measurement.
{"formula": "MgZr2In2", "space_group": "P4/mbm", "property": "electric field gradients and quadrupole couplings", "method": {"name": "r²SCAN", "program": "dft", "known_error": "In our tests on 74 crystals, 83 quadrupole couplings of various elements lay typically 10% from the measured ones, and within 25% four times in five, though small ones can be far off."}, "notes": ["The gradients are for atoms at rest. Vzz is the tensor's principal value of largest size. A coupling is the size of eQVzz/h, for the isotope's tabulated quadrupole moment Q (Stone, IAEA, INDC(NDS)-0833, 2021).", "Spin–orbit coupling is left out, which can move the gradients at and beside In. In our tests it moved some heavy elements' by next to nothing, and Bi's in Bi₂Se₃ by over half."], "caution": "Some of these results are doubtful; see the notes after them.", "structure": {"cell": {"a": 7.474, "c": 4.076}, "sites": [["Mg", "2a", 0, 0, 0], ["Zr", "4h", 0.1738, 0.6738, 0.5], ["In", "4g", 0.3692, 0.8692, 0]], "relaxed_in": "r²SCAN", "starting_structure": "a calculated one from the Alexandria database"}, "values": {"sites": {"Mg": {"Vzz_1e21_V_per_m2": 0.46, "asymmetry": 0.0, "isotope": "25Mg", "quadrupole_coupling_size_MHz": 2.23, "highest_NQR_line_MHz": 0.669}, "Zr": {"Vzz_1e21_V_per_m2": 6.28, "asymmetry": 0.51, "isotope": "91Zr", "quadrupole_coupling_size_MHz": 26.7, "highest_NQR_line_MHz": 7.66}, "In": {"Vzz_1e21_V_per_m2": -4.69, "asymmetry": 0.42, "Vzz_axis": "along c", "isotope": "115In", "quadrupole_coupling_size_MHz": 87.6, "highest_NQR_line_MHz": 14.4}}}, "ground_state": {"method": "r²SCAN", "program": "dft", "energy_above_hull_meV_per_atom": 114, "magnetic_order": "none"}, "notes_on_the_results": {"notes": ["By Löwdin's projections, In's p orbital along the axis of Vzz holds 0.95 electrons, and the two across it 0.93 each on average. These counts move charge from anions to cations, so they compare only between sites with like neighbours, and to about 0.03 electron. In our tests an imbalance of under 0.2 electron followed the gradient poorly.", "At Mg and Zr, a coarser mesh of k-points may change the gradient by up to a quarter, or by 0.04 × 10²¹ V/m² where it is small."]}, "run_times": {"this_property": ["r²SCAN single point with electric field gradients (10 atoms, 1,782 k-points): 22 s on 16 vCPUs (Intel Xeon).", "r²SCAN single point with electric field gradients (10 atoms, 792 k-points): 44 s on 4 vCPUs (Intel Xeon).", "r²SCAN single point (10 atoms, 384 k-points): 32 s on 4 vCPUs (Intel Xeon).", "Together these used 11 vCPU-minutes."]}}